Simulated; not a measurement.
{"formula": "In2Te5", "space_group": "C2/c", "property": "effective masses", "method": {"name": "r²SCAN+rVV10 without spin–orbit coupling or phonons, as the bare bands' conductivity masses, averaged over each edge's carriers at 300 K", "program": "The DFT code and BoltzTraP2 26.3.1", "known_error": "In our tests against HSE06 with spin–orbit coupling, r²SCAN's mean masses were 8% off for the electrons of 12 semiconductors and 13% off for the holes of nine, which were mostly too light."}, "notes": ["The layers lie in the ab plane.", "A carrier's mass is the harmonic mean over directions.", "The distance to the next band is the least at one k-point, among the states within 0.1 eV of the edge.", "Spin–orbit coupling on its heavy atoms can change the masses markedly.", "Coordinates of k are in the reciprocal axes of the conventional cell.", "The remaining notes are on the crystal's structure and ground state.", "Without spin–orbit coupling, a narrow gap in r²SCAN+rVV10 of a compound of Sb, Te, Hg or Tl can be too wide as well as too narrow."], "caution": "Some of these results are doubtful; see the notes after them.", "structure": {"cell": {"a": 16.639, "b": 4.333, "c": 41.329, "beta": 100}, "sites": [["In", "8f", 0.0068, 0.0285, 0.4441], ["In", "8f", 0.1357, 0.4711, 0.6112], ["In", "8f", 0.2028, 0.4279, 0.7789], ["Te", "4e", 0, 0.0924, 0.25], ["Te", "8f", 0.038, 0.0277, 0.1264], ["Te", "8f", 0.0572, 0.4605, 0.8012], ["Te", "8f", 0.0907, 0.4727, 0.5405], ["Te", "8f", 0.1708, 0.0057, 0.4691], ["Te", "8f", 0.1854, 0.4306, 0.7081], ["Te", "8f", 0.1856, 0.458, 0.9187], ["Te", "8f", 0.1984, 0.006, 0.3679]], "relaxed_in": "r²SCAN+rVV10", "starting_structure": "a measured one from the Crystallography Open Database"}, "values": {"electron_mass_mₑ": 0.56, "electron_masses_by_direction_mₑ": {"along b": 0.32, "along a": 0.59, "normal to the ab plane": 1.7}, "electron_mass_within_layers_mₑ": 0.42, "electron_density_of_states_mass_mₑ": 0.74, "effective_density_of_conduction_states_at_300_K_per_cm3": 1.6e+19, "conduction_bottom_at": "near k = (0.11, 0, 0.41)", "distance_to_the_next_conduction_band_eV": 0.0, "hole_mass_mₑ": 0.61, "hole_masses_by_direction_mₑ": {"along b": 0.32, "at 3° from [10−1]": 1.0, "at 23° from the normal to the bc plane": 1.2}, "hole_mass_within_layers_mₑ": 0.51, "hole_density_of_states_mass_mₑ": 1.7, "effective_density_of_valence_states_at_300_K_per_cm3": 5.4e+19, "valence_top_at": "zone-boundary point k = (1, 0, 0)", "distance_to_the_next_valence_band_eV": 0.0}, "ground_state": {"method": "r²SCAN+rVV10", "program": "dft", "energy_above_hull_meV_per_atom": 0, "magnetic_order": "none"}, "notes_on_the_results": {"notes": ["HSE06 puts the valence top near k = (0.34, 0.19, −0.34), so the holes' masses may differ from these.", "With spin–orbit coupling the conduction bottom is at Γ, so the electrons' masses may differ from these."]}, "run_times": {"this_property": ["r²SCAN+rVV10 single point with band energies, 7 runs (42 atoms, 20 k-points): from 25 s (bands at 1 k-point) to 5.9 min (bands at 320 k-points) on 16 vCPUs (AMD EPYC), summing to 24 min.", "BoltzTraP2, band interpolation and Boltzmann transport (42 atoms, 21 bands, 599 irreducible k-points): 14 s on 4 vCPUs (AMD EPYC).", "Together these used 6.3 vCPU-hours."]}}